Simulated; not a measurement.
{"material": "amorphous SiO₂/largely crystalline HfO₂ with an oxide layer of 50% Hg and 50% La", "family": "dipole layers between amorphous silica and largely crystalline hafnia", "design": {"dopant": "La", "codopant": "Hg", "share": 50}, "added_cations_1e14_per_cm2": {"Hg": 3.63, "La": 3.63}, "method": "Learned potentials made this structure. NEP89 quenched the two films, and PET-MAD relaxed them, and then, with every mass set to 25 u, melted the middle of the stack at 5000 K, held it at 3200 K for 4.5 ps, cooled it to 1400 K in 9 ps and then to 100 K, and relaxed it. r²SCAN at 500 eV (PAW, Γ point, dipole correction) then relaxed it for up to 12 steps, towards 0.12 eV/Å. Atoms tagged 0 stayed where the potentials put them, and those tagged 2 moved as one body. The undoped stacks' and crystalline oxides' values were calculated beforehand in the DFT code, with the same PAW files. A threshold shift is the vacuum step of a blank, which is the same stack with a layer of HfO₂, less this stack's.", "check_against_measurements": "This method missed its check: for six elements, differences between mean shifts were 0.32 V off, where 0.25 was allowed and predicting no change gives 0.44. That supports a large change's direction, and not its size. The other quantities are unchecked. No measured shift was compared for Hg.", "limits": "There is no silicon channel, gate metal or fixed charge, and the layer was put at the interface by hand. The potentials have no explicit long-range electrostatics. PET-MAD's energies favour large dipoles more than r²SCAN's do, so it probably exaggerates differences between layers. The slab's free faces can set its gap. The melt's height is fixed by an assumed volume for each oxide, which the added thickness mostly repeats.", "note": "This is one small glass. Its step scatters from glass to glass by 0.6 to 1.2 V, depending on the layer, so only the mean of many is a prediction. A state's shares are as the DFT code divides it among the atoms, and another division would give other shares.", "zero_of_the_shifts": "The blank only adds HfO₂ to HfO₂, which should shift nothing, yet its vacuum step lies 0.26 ± 0.05 V from that of the stack with no layer, for an unknown cause. So the zero of these shifts is unsure by about that much, and those from the blank were mostly more negative than the measured ones.", "r2SCAN": {"vacuum_step_hafnia_less_silica_eV": -0.625, "slab_gap_eV": 0.46, "highest_filled_state_shares": {"O": 0.95, "Si": 0.0, "Hf": 0.04, "Hg": 0.0, "La": 0.0}, "lowest_empty_state_shares": {"O": 0.54, "Si": 0.01, "Hf": 0.03, "Hg": 0.41, "La": 0.01}, "threshold_shift_V": -1.319, "largest_force_left_eV_per_angstrom": 0.341, "dopants": {"Hg": {"effective_coordination_number": 2.61, "oxygen_bond_angstrom": 2.167, "share_of_its_oxygens_on_Si": 0.5, "share_of_its_oxygens_on_Hf": 0.5}, "La": {"effective_coordination_number": 6.02, "oxygen_bond_angstrom": 2.441, "share_of_its_oxygens_on_Si": 0.38, "share_of_its_oxygens_on_Hf": 0.71}}, "Si_O_Si_bridges": 43, "oxygens_on_one_Si": 10, "O_O_bonds": 0}, "structure_from_the_learned_potentials": {"cell_angstrom": [10.5, 10.5, 29.0], "elements": "O O O O O Si Si O Si Si Si Si O O O O O O Si O O O Si O Si Si O Si Si O O O O O O Si O O O O Si O O O O Si Si Si O O O Si Si Si O O O O O O O Si O O O Si O O Si Si O O Hf Hf O Hf Hf O Hf O O O O O Hf O O O O Hf O O Hf Hf Hf Hf Hf O Hf O O Hf Hf O O O O O O O O Hf O O Hf O Hf O O O O O Hf O O Hf O O O O O Hf O O O O Hf O Hf O O O Hf O O Hg La La La O O O O O Hg O Hg La O O Hg O", "tags": "111000101010110100111100010011000101110011101011010100111101110001110000212121122211121111122121111122212111222222222221211111122122211121121222111111111111111111", "positions_angstrom": [[7.331, 0.76, 9.675], [1.231, 7.955, 9.441], [10.38, 8.445, 12.3], [3.056, 2.138, 5.143], [9.836, 2.84, 7.435], [6.588, 8.017, 8.392], [9.654, 7.011, 11.954], [6.633, 6.939, 7.188], [2.807, 8.227, 9.215], [5.746, 5.693, 6.7], [6.875, 3.923, 12.695], [9.728, 3.36, 5.881], [9.323, 9.747, 10.305], [2.695, 1.459, 11.187], [7.892, 8.933, 8.238], [0.339, 0.649, 11.942], [4.562, 0.267, 6.31], [6.863, 2.815, 7.376], [6.693, 6.867, 11.444], [3.726, 1.64, 13.612], [7.174, 2.675, 11.654], [6.634, 7.253, 9.842], [1.737, 2.535, 5.976], [1.404, 1.349, 7.052], [3.181, 6.99, 6.556], [0.67, 6.464, 9.712], [0.522, 5.616, 8.385], [4.098, 9.515, 7.177], [9.773, 9.913, 11.846], [3.665, 9.784, 12.545], [2.936, 9.624, 8.328], [5.341, 8.984, 8.066], [10.031, 4.957, 6.006], [0.694, 3.273, 11.651], [1.696, 6.51, 6.154], [1.119, 1.792, 11.063], [3.52, 8.075, 10.648], [3.501, 7.399, 13.493], [3.284, 7.019, 8.19], [5.412, 4.876, 8.061], [3.844, 0.865, 12.223], [0.594, 1.711, 9.534], [6.578, 5.267, 11.75], [1.871, 3.975, 6.745], [5.723, 3.756, 13.805], [6.883, 3.196, 5.781], [1.171, 4.823, 12.101], [0.71, 2.766, 16.553], [3.531, 8.483, 6.054], [2.275, 4.627, 13.206], [0.426, 2.668, 5.021], [4.015, 8.22, 12.226], [5.512, 3.273, 8.176], [0.095, 1.511, 8.008], [9.714, 6.668, 10.368], [8.084, 7.253, 12.244], [1.605, 5.616, 10.741], [10.406, 5.753, 12.679], [6.562, 4.777, 5.651], [5.282, 0.893, 11.441], [8.553, 10.274, 12.819], [8.458, 10.235, 9.037], [9.449, 0.382, 7.91], [4.343, 6.039, 5.976], [8.344, 2.953, 5.173], [6.382, 1.724, 10.614], [5.551, 2.745, 9.666], [5.612, 7.848, 12.124], [0.892, 5.282, 6.846], [4.426, 1.811, 5.934], [4.299, 2.592, 7.357], [5.72, 2.302, 5.086], [7.382, 1.804, 23.549], [7.389, 2.842, 19.82], [2.129, 0.66, 23.969], [0.33, 8.169, 19.761], [3.881, 1.811, 23.549], [5.615, 9.507, 20.338], [7.963, 9.809, 14.658], [2.126, 5.914, 23.977], [0.378, 3.064, 21.97], [9.129, 8.354, 23.918], [7.336, 6.786, 18.286], [0.618, 9.58, 18.279], [3.843, 2.952, 19.834], [5.634, 0.66, 23.972], [2.091, 1.669, 20.121], [5.521, 5.35, 16.379], [9.11, 6.97, 20.08], [5.597, 0.344, 18.754], [5.635, 1.712, 20.228], [0.376, 5.589, 22.162], [3.876, 7.064, 23.547], [0.417, 2.932, 19.873], [9.129, 9.722, 22.44], [5.599, 5.552, 18.561], [7.389, 8.188, 19.799], [1.025, 2.055, 15.04], [9.094, 5.567, 18.596], [9.08, 4.248, 20.334], [9.126, 5.912, 23.979], [0.378, 1.807, 23.55], [5.63, 9.725, 22.444], [3.93, 1.545, 18.264], [5.628, 5.916, 23.976], [9.503, 9.226, 15.717], [7.155, 9.536, 18.259], [2.145, 4.185, 20.355], [7.381, 0.339, 22.151], [5.628, 3.102, 23.924], [9.13, 3.099, 23.932], [2.128, 9.728, 22.44], [2.126, 8.355, 23.912], [0.378, 8.315, 21.96], [7.379, 7.061, 23.549], [0.378, 0.342, 22.154], [9.128, 4.471, 22.457], [7.388, 3.062, 21.971], [5.625, 8.356, 23.918], [7.675, 0.964, 15.504], [3.88, 8.316, 21.96], [7.346, 4.25, 18.36], [2.061, 5.593, 18.13], [2.121, 6.956, 19.751], [2.182, 9.471, 20.324], [2.264, 0.264, 18.691], [0.354, 4.39, 18.501], [7.384, 8.311, 21.962], [3.878, 5.588, 22.163], [1.822, 3.95, 16.527], [3.882, 0.342, 22.156], [5.629, 4.476, 22.454], [2.131, 3.102, 23.924], [9.58, 2.804, 16.579], [2.162, 6.622, 16.315], [5.61, 4.234, 20.271], [0.377, 7.063, 23.546], [0.171, 6.866, 18.134], [3.877, 8.063, 19.787], [9.128, 0.655, 23.97], [9.128, 9.452, 20.246], [7.381, 5.588, 22.163], [2.126, 4.475, 22.453], [3.881, 3.064, 21.967], [8.828, 5.383, 16.436], [7.708, 6.902, 15.788], [3.484, 3.617, 14.731], [7.349, 3.462, 16.068], [9.08, 0.386, 17.796], [8.233, 3.971, 13.626], [6.529, 8.455, 15.113], [4.067, 6.881, 18.072], [5.602, 6.981, 20.09], [7.012, 1.708, 18.083], [9.88, 2.767, 13.956], [3.92, 9.525, 18.32], [2.454, 10.33, 15.252], [4.322, 7.361, 15.719], [3.808, 4.377, 18.384], [9.208, 1.811, 19.672], [0.617, 7.939, 15.982], [0.963, 1.734, 17.825]]}, "structure_after_r2SCAN": {"cell_angstrom": [10.5, 10.5, 29.0], "elements": "O O O O O Si Si O Si Si Si Si O O O O O O Si O O O Si O Si Si O Si Si O O O O O O Si O O O O Si O O O O Si Si Si O O O Si Si Si O O O O O O O Si O O O Si O O Si Si O O Hf Hf O Hf Hf O Hf O O O O O Hf O O O O Hf O O Hf Hf Hf Hf Hf O Hf O O Hf Hf O O O O O O O O Hf O O Hf O Hf O O O O O Hf O O Hf O O O O O Hf O O O O Hf O Hf O O O Hf O O Hg La La La O O O O O Hg O Hg La O O Hg O", "tags": "111000101010110100111100010011000101110011101011010100111101110001110000212121122211121111122121111122212111222222222221211111122122211121121222111111111111111111", "positions_angstrom": [[7.308, 0.708, 9.707], [1.217, 7.958, 9.453], [10.245, 8.46, 12.348], [3.056, 2.138, 5.143], [9.836, 2.84, 7.435], [6.588, 8.017, 8.392], [9.613, 6.977, 11.977], [6.633, 6.939, 7.188], [2.78, 8.227, 9.172], [5.746, 5.693, 6.7], [6.744, 3.998, 12.509], [9.728, 3.36, 5.881], [9.392, 9.737, 10.244], [2.7, 1.497, 11.202], [7.892, 8.933, 8.238], [0.385, 0.608, 11.959], [4.562, 0.267, 6.31], [6.863, 2.815, 7.376], [6.622, 6.864, 11.41], [3.514, 1.501, 13.713], [7.197, 2.718, 11.57], [6.606, 7.317, 9.849], [1.737, 2.535, 5.976], [1.404, 1.349, 7.052], [3.181, 6.99, 6.556], [0.659, 6.462, 9.712], [0.522, 5.616, 8.385], [4.098, 9.515, 7.177], [9.741, 9.927, 11.795], [3.651, 9.77, 12.488], [2.936, 9.624, 8.328], [5.341, 8.984, 8.066], [10.031, 4.957, 6.006], [0.658, 3.275, 11.633], [1.696, 6.51, 6.154], [1.113, 1.795, 11.063], [3.572, 8.1, 10.546], [3.258, 7.379, 13.274], [3.284, 7.019, 8.19], [5.412, 4.876, 8.061], [3.808, 0.863, 12.242], [0.589, 1.697, 9.541], [6.359, 5.268, 11.537], [1.871, 3.975, 6.745], [5.595, 3.759, 13.616], [6.883, 3.196, 5.781], [1.2, 4.825, 12.064], [0.524, 3.383, 16.235], [3.531, 8.483, 6.054], [2.37, 4.568, 13.081], [0.426, 2.668, 5.021], [3.961, 8.202, 12.116], [5.512, 3.273, 8.176], [0.095, 1.511, 8.008], [9.712, 6.664, 10.388], [8.022, 7.126, 12.232], [1.622, 5.608, 10.705], [10.458, 5.756, 12.679], [6.562, 4.777, 5.651], [5.292, 0.98, 11.581], [8.456, 10.438, 12.597], [8.46, 10.227, 9.026], [9.449, 0.382, 7.91], [4.343, 6.039, 5.976], [8.344, 2.953, 5.173], [6.372, 1.71, 10.611], [5.509, 2.682, 9.649], [5.556, 7.814, 12.165], [0.892, 5.282, 6.846], [4.426, 1.811, 5.934], [4.299, 2.592, 7.357], [5.72, 2.302, 5.086], [7.123, 2.564, 23.136], [7.137, 3.553, 19.45], [1.87, 1.42, 23.555], [0.054, 8.95, 19.375], [3.622, 2.57, 23.135], [5.341, 10.227, 19.902], [7.718, 10.376, 14.422], [1.867, 6.674, 23.563], [0.12, 3.823, 21.556], [8.87, 9.113, 23.504], [7.058, 7.498, 17.878], [0.432, 10.343, 17.864], [3.607, 3.646, 19.451], [5.375, 1.42, 23.558], [1.888, 2.431, 19.797], [5.252, 5.866, 15.971], [8.881, 7.696, 19.661], [5.334, 1.049, 18.325], [5.354, 2.424, 19.792], [0.117, 6.349, 21.748], [3.618, 7.824, 23.133], [0.146, 3.694, 19.485], [8.87, 10.481, 22.026], [5.384, 6.24, 18.223], [7.123, 8.903, 19.394], [0.918, 2.411, 14.888], [8.808, 6.282, 18.18], [8.84, 4.983, 19.911], [8.868, 6.672, 23.566], [0.119, 2.566, 23.136], [5.371, 10.485, 22.03], [3.653, 2.27, 17.791], [5.37, 6.676, 23.562], [9.289, 9.91, 15.501], [6.879, 10.246, 17.841], [1.897, 4.984, 19.858], [7.122, 1.098, 21.738], [5.369, 3.862, 23.51], [8.871, 3.858, 23.518], [1.869, 10.487, 22.026], [1.867, 9.115, 23.499], [0.119, 9.075, 21.546], [7.12, 7.821, 23.135], [0.119, 1.102, 21.74], [8.87, 5.231, 22.043], [7.129, 3.821, 21.557], [5.366, 9.116, 23.505], [7.538, 1.631, 15.087], [3.621, 9.076, 21.546], [7.115, 4.966, 17.995], [1.887, 6.202, 17.909], [1.818, 7.712, 19.293], [1.926, 10.19, 19.93], [2.025, 1.013, 18.384], [0.09, 5.171, 18.078], [7.125, 9.07, 21.548], [3.619, 6.348, 21.75], [1.632, 4.548, 16.138], [3.623, 1.102, 21.742], [5.37, 5.236, 22.04], [1.872, 3.861, 23.51], [9.414, 3.451, 16.158], [1.902, 7.428, 16.115], [5.354, 4.955, 19.868], [0.118, 7.823, 23.132], [-0.258, 7.741, 17.627], [3.637, 8.791, 19.396], [8.869, 1.415, 23.556], [8.877, 10.204, 19.768], [7.122, 6.348, 21.749], [1.867, 5.234, 22.039], [3.622, 3.824, 21.553], [8.608, 6.03, 16.034], [7.462, 7.494, 15.354], [3.487, 3.832, 14.788], [7.153, 4.079, 15.744], [8.833, 1.094, 17.495], [8.094, 4.302, 13.363], [6.255, 9.079, 14.819], [3.852, 7.538, 17.726], [5.36, 7.697, 19.715], [6.754, 2.429, 17.672], [9.645, 2.975, 13.73], [3.64, 10.242, 17.904], [1.777, 10.724, 14.519], [4.142, 7.833, 15.365], [3.587, 5.038, 17.964], [8.947, 2.554, 19.31], [0.427, 8.724, 15.836], [0.706, 2.495, 17.601]]}, "run_times": ["melt and quench of 2 cells with the learned potential PET-MAD, 64 runs (162 atoms): 2,483 to 5,645 s each on 4 vCPUs (AMD EPYC, Intel Xeon).", "r²SCAN relaxation, 117 runs (162 atoms): 129 to 1,489 s each on 16 vCPUs (AMD EPYC, Intel Xeon).", "HSE06 single point, 3 runs (162 atoms): 426 to 849 s each on 16 vCPUs (AMD EPYC, Intel Xeon)."]}